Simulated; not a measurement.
{"formula": "K2(O2)Cl2", "space_group": "P-3m1", "property": "band gap", "method": {"name": "HSE06, without phonons or spin–orbit coupling", "program": "dft", "known_error": "We have no test on such magnets, and in our tests on 44 magnetic insulators of 3d metals HSE06 missed the measured gap by 0.7 eV on average."}, "notes": ["The least direct gap is taken within one spin.", "HSE06's band edges were sought on its k-mesh, at points where the ground state's bands lie at or near their edges, and where its own levels pointed to a narrower gap. So a place that symmetry doesn't fix is usually taken from those bands, and is only rough.", "Coordinates of k are in the reciprocal axes of the conventional cell.", "The remaining notes are on the crystal's structure and ground state.", "r²SCAN+rVV10 can choose the wrong magnetic order, or give one to a crystal that really has none."], "caution": "The crystal's structure or ground state is in some doubt; see the notes after the results.", "values": {"band_gap_eV": 3.67, "gap_type": "between opposite spins", "valence_top_at": "M", "conduction_bottom_at": "near k = (0.29, 0, 0.47)", "least_direct_gap_eV": 3.74, "least_direct_gap_at": "Γ", "sizes_of_the_largest_moments_within_atomic_spheres_μB": {"O": 0.57}}, "structure": {"cell": {"a": 5.394, "c": 6.191}, "sites": [["K", "2d", "1/3", "2/3", 0.2501], ["Cl", "2d", "1/3", "2/3", 0.7468], ["O", "2c", 0, 0, 0.0978]], "relaxed_in": "r²SCAN+rVV10", "starting_structure": "a calculated one from the Alexandria database"}, "ground_state": {"method": "r²SCAN+rVV10", "program": "dft", "energy_above_hull_meV_per_atom": 52, "band_gap_eV": 2.36, "magnetic_order": "ferromagnetic", "kind_of_order_is_decided_in_this_method": false}, "notes_on_the_results": {"notes": ["The valence top is in the majority spin, and the conduction bottom in the other.", "The remaining notes are on the crystal's structure and ground state.", "The crystal's relaxation began in space group P-1 with 6 atoms in the primitive cell, and ended within 0.03 Å of the higher symmetry of space group P-3m1.", "The magnetic order is undecided, since the lowest states are too close to rank with confidence.", "The gap depends on the order: in r²SCAN+rVV10 and on the same k-points, another state, with opposed spins and no net moment, has a gap that is 0.07 eV wider."]}, "run_times": {"this_property": ["HSE06 single point with band energies (6 atoms, 48 k-points, bands at 9 k-points, spin-polarised): 19 s on 16 vCPUs (Intel Xeon)."]}}